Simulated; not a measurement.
{"formula": "CaMnFeF6", "space_group": "P4_2nm", "property": "phonon spectrum", "method": {"name": "harmonic phonons by finite displacements in r²SCAN+U", "program": "The DFT code for the forces and phonopy 4.13 for the interpolation, with our own scripts for the force constants and sums", "known_error": "In our tests of r²SCAN on magnetic insulators, mostly with a U, the highest optical frequency at Γ, without any longitudinal shift, was typically 1% from the measured one and at worst 35% (17 crystals), and the entropy, which lacks the spins' part, up to 22% too low (4)."}, "notes": ["The force constants are from frozen waves at 6 distinct wavevectors, on a superlattice that is at least 9 Å across.", "The LO–TO splitting is from Born charges and ε∞ found by perturbation theory with PBEsol+U, on the crystal as relaxed in PBEsol+U, with a U of 3.5 eV on Fe and 3.9 eV on Mn, so the longitudinal modes and the highest frequency are less sure than the rest.", "The optical frequencies at Γ are without the shift of the longitudinal modes.", "On a superlattice under 10 Å across the displacements may be off by 5% or more, since it has few of the long waves on which they rest.", "The sums over the modes are given whether or not the crystal survives to each temperature, and leave out anharmonicity, thermal expansion and the spins' part.", "The forces are those of its calculated ferrimagnetic order at 0 K.", "An instability between the calculated wavevectors could be missed, as could a weak one to a uniform strain.", "The Debye temperature is that of a Debye spectrum with the same mean frequency, and can lie far from the usual one, which rests on the sound waves.", "The dispersion's lines are in the reciprocal axes of the conventional cell, and run from Γ up to the wave that doubles the primitive cell. A point with * is interpolated, which is least sure for the lowest branches, and can make a real mode imaginary. At ζ = 0 the longitudinal modes have their shift for that direction. On a superlattice under 10 Å across, a low mode with * can be off by half or more, as one was in our test of HfVGe.", "The remaining notes are on the crystal's structure and ground state.", "In our tests on five chlorides and bromides, the gap in r²SCAN with a U was up to 1.5 eV too narrow. We have tested no fluoride, whose gap may be several eV too narrow.", "r²SCAN+U can choose the wrong magnetic order, or give one to a crystal that really has none."], "structure": {"cell": {"a": 4.931, "c": 10.138}, "sites": [["Ca", "2a", 0, 0, 0], ["Mn", "2a", 0, 0, 0.3331], ["Fe", "2a", 0, 0, 0.6672], ["F", "4c", 0.1837, 0.1837, 0.5013], ["F", "4c", 0.1999, 0.1999, 0.8256], ["F", "4c", 0.2082, 0.2082, 0.1736]], "relaxed_in": "r²SCAN+U (U = 1.7 eV on Mn and 2.5 eV on Fe)", "starting_structure": "a calculated one from the Alexandria database"}, "values": {"has_imaginary_modes": false, "highest_frequency_cm-1": 509, "optical_frequencies_at_gamma_cm-1": [43, 78, 78, 93, 93, 103, 110, 110, 110, 124, 141, 141, 167, 167, 169, 193, 197, 204, 205, 205, 208, 208, 212, 240, 249, 249, 252, 265, 265, 284, 284, 292, 298, 298, 315, 316, 333, 333, 352, 364, 364, 367, 367, 376, 384, 384, 442, 448, 453, 463, 475], "highest_longitudinal_frequency_at_gamma_cm-1": 509, "frequencies_at_zone_boundary_cm-1": {"Z": [41, 41, 48, 48, 66, 66, 92, 92, 106, 106, 132, 132, 144, 144, 145, 145, 163, 163, 171, 171, 172, 172, 205, 205, 235, 235, 252, 252, 264, 264, 267, 267, 272, 272, 301, 301, 314, 314, 333, 333, 360, 360, 364, 364, 368, 368, 384, 384, 438, 438, 468, 468, 477, 477], "A": [47, 47, 65, 65, 77, 77, 95, 97, 126, 126, 129, 131, 133, 133, 142, 142, 147, 147, 148, 152, 182, 182, 188, 188, 251, 256, 258, 258, 275, 275, 291, 291, 295, 296, 302, 302, 310, 314, 314, 320, 324, 336, 363, 363, 367, 367, 385, 385, 427, 430, 439, 442, 462, 462], "M": [47, 47, 58, 58, 88, 88, 90, 90, 96, 96, 122, 122, 133, 133, 137, 137, 147, 147, 160, 160, 212, 212, 219, 219, 240, 240, 246, 246, 254, 254, 287, 287, 299, 299, 301, 301, 316, 316, 322, 322, 330, 330, 363, 363, 368, 368, 385, 385, 431, 431, 439, 439, 461, 461], "R": [79, 79, 89, 89, 96, 96, 107, 107, 117, 117, 139, 139, 144, 144, 155, 155, 162, 162, 172, 172, 178, 178, 188, 188, 226, 226, 237, 237, 258, 258, 271, 271, 282, 282, 293, 293, 306, 306, 322, 322, 327, 327, 370, 370, 376, 376, 392, 392, 420, 420, 466, 466, 492, 492], "X": [82, 82, 84, 84, 103, 103, 105, 105, 112, 112, 114, 114, 153, 153, 155, 155, 165, 165, 172, 172, 184, 184, 193, 193, 239, 239, 242, 242, 251, 251, 263, 263, 281, 281, 294, 294, 309, 309, 312, 312, 326, 326, 362, 362, 386, 386, 391, 391, 440, 440, 442, 442, 499, 499]}, "dispersion_cm-1": {"(ζ, 0, 0)": {"ζ = 0": [0, 0, 0, 43, 78, 79, 93, 94, 103, 110, 110, 116, 124, 141, 150, 167, 169, 193, 197, 197, 204, 205, 205, 208, 210, 212, 240, 249, 249, 252, 265, 265, 284, 284, 292, 298, 298, 315, 316, 333, 333, 352, 364, 365, 367, 374, 376, 384, 442, 448, 453, 463, 475, 509], "ζ = 1/4*": [45, 62, 66, 82, 86, 87, 99, 104, 109, 113, 115, 117, 123, 145, 150, 151, 164, 173, 188, 192, 192, 195, 201, 207, 224, 227, 241, 248, 250, 258, 265, 268, 281, 285, 293, 294, 298, 304, 318, 321, 327, 335, 355, 370, 371, 376, 386, 420, 425, 445, 449, 453, 484, 507], "ζ = 1/2": [82, 82, 84, 84, 103, 103, 105, 105, 112, 112, 114, 114, 153, 153, 155, 155, 165, 165, 172, 172, 184, 184, 193, 193, 239, 239, 242, 242, 251, 251, 263, 263, 281, 281, 294, 294, 309, 309, 312, 312, 326, 326, 362, 362, 386, 386, 391, 391, 440, 440, 442, 442, 499, 499]}, "(ζ, ζ, 0)": {"ζ = 0": [0, 0, 0, 43, 78, 79, 93, 94, 103, 110, 110, 116, 124, 141, 150, 167, 169, 193, 197, 197, 204, 205, 205, 208, 210, 212, 240, 249, 249, 252, 265, 265, 284, 284, 292, 298, 298, 315, 316, 333, 333, 352, 364, 365, 367, 374, 376, 384, 442, 448, 453, 463, 475, 509], "ζ = 1/4*": [41, 54, 61, 80, 87, 96, 102, 105, 107, 117, 121, 123, 138, 139, 144, 148, 158, 165, 167, 174, 186, 188, 220, 228, 230, 233, 242, 245, 250, 251, 260, 282, 282, 291, 295, 296, 300, 307, 315, 322, 335, 337, 359, 364, 368, 386, 390, 400, 426, 431, 452, 455, 473, 498], "ζ = 1/2": [47, 47, 58, 58, 88, 88, 90, 90, 96, 96, 122, 122, 133, 133, 137, 137, 147, 147, 160, 160, 212, 212, 219, 219, 240, 240, 246, 246, 254, 254, 287, 287, 299, 299, 301, 301, 316, 316, 322, 322, 330, 330, 363, 363, 368, 368, 385, 385, 431, 431, 439, 439, 461, 461]}, "(0, 0, ζ)": {"ζ = 0": [0, 0, 0, 43, 78, 78, 93, 93, 103, 110, 110, 110, 124, 141, 141, 167, 167, 169, 193, 197, 204, 205, 205, 208, 208, 212, 241, 249, 249, 253, 265, 265, 284, 284, 298, 298, 307, 316, 333, 333, 350, 364, 364, 367, 367, 376, 384, 384, 442, 446, 453, 463, 475, 480], "ζ = 1/4*": [22, 22, 50, 54, 66, 66, 85, 92, 92, 122, 122, 127, 137, 141, 141, 157, 161, 166, 166, 184, 184, 198, 209, 210, 226, 226, 238, 251, 251, 265, 265, 270, 279, 279, 300, 300, 308, 316, 333, 333, 352, 364, 364, 367, 367, 371, 384, 384, 439, 441, 459, 469, 473, 480], "ζ = 1/2": [41, 41, 48, 48, 66, 66, 92, 92, 106, 106, 132, 132, 144, 144, 145, 145, 163, 163, 171, 171, 172, 172, 205, 205, 235, 235, 252, 252, 264, 264, 267, 267, 272, 272, 301, 301, 314, 314, 333, 333, 360, 360, 364, 364, 368, 368, 384, 384, 438, 438, 468, 468, 477, 477]}}, "density_of_states": {"bin_width_cm-1": 40, "percent_of_modes": [0, 6, 13, 13, 11, 5, 12, 13, 5, 10, 4, 5, 2]}, "mean_frequency_cm-1": 245, "mean_frequency_by_element_cm-1": {"Ca": 238, "Mn": 199, "Fe": 211, "F": 260}, "debye_temperature_of_the_mean_frequency_K": 470, "widest_gap_cm-1": 0, "zero_point_energy_meV_per_atom": 45.6, "vibrational_free_energy_meV_per_atom": {"50 K": 45, "100 K": 43, "200 K": 30, "298 K": 7, "600 K": -102, "1000 K": -306}, "vibrational_entropy_J_per_K_mol_atoms": {"50 K": 2.0, "100 K": 7.3, "200 K": 17.9, "298 K": 26.1, "600 K": 42.3, "1000 K": 54.7}, "isochoric_heat_capacity_J_per_K_mol_atoms": {"50 K": 4.5, "100 K": 11.3, "200 K": 18.9, "298 K": 21.8, "600 K": 24.1, "1000 K": 24.6}, "isochoric_specific_heat_at_298_K_J_per_g_K": 0.741, "mean_on_site_force_constant_N_per_m": {"Ca": 166, "Mn": 160, "Fe": 180, "F": 93}, "rms_displacement_along_one_axis_at_298_K_Å": {"Ca": 0.101, "Mn": 0.095, "Fe": 0.09, "F": 0.129}, "rms_displacement_along_one_axis_at_0_K_Å": {"Ca": 0.05, "Mn": 0.046, "Fe": 0.044, "F": 0.069}, "rms_displacement_by_axis_at_298_K_Å": {"Ca": {"c": 0.089, "perpendicular to c": 0.106}, "Mn": {"c": 0.085, "perpendicular to c": 0.1}, "Fe": {"c": 0.082, "perpendicular to c": 0.093}, "F": {"c": 0.107, "perpendicular to c": 0.139}}}, "ground_state": {"method": "r²SCAN+U", "program": "dft", "energy_above_hull_meV_per_atom": 36, "magnetic_order": "ferrimagnetic"}, "notes_on_the_results": {"notes": ["The zone's boundary is listed only where a wave doubles the cell. The softest mode there has 39% of its kinetic energy on F, 21% on Mn, 20% on Ca and 20% on Fe, and moves the atoms mostly perpendicular to c.", "The spectrum has no gap wider than 6 cm⁻¹."]}, "run_times": {"this_property": ["r²SCAN+U single point (18 atoms, 64 k-points, spin-polarised): 72 s on 4 vCPUs (Intel Xeon).", "r²SCAN+U single point, 73 runs (spin-polarised): from 25 s (18 atoms, 64 k-points) to 2.6 min (36 atoms, 32 k-points) on 16 vCPUs, summing to 1.8 h.", "PBEsol+U single point, 5 runs (18 atoms, spin-polarised): from 18 s (32 k-points, light settings) to 62 s (192 k-points) on 4 vCPUs (Intel Xeon), summing to 2.6 min.", "PBEsol+U search for the lowest filling of the orbitals, 2 runs (18 atoms, 18 k-points, spin-polarised, light settings): 22 to 29 s each on 4 vCPUs (Intel Xeon).", "PBEsol+U relaxation (18 atoms, 75 k-points, spin-polarised, 5 steps): 21 s on 16 vCPUs (Intel Xeon).", "PBEsol+U single point with band energies (18 atoms, 192 k-points, bands at 47 k-points, spin-polarised): 28 s on 16 vCPUs (Intel Xeon).", "PBEsol+U single point with band energies (18 atoms, 192 k-points, bands at 15 k-points, spin-polarised): 77 s on 4 vCPUs (Intel Xeon).", "PBEsol+U DFPT permittivity and Born charges with their ground state (18 atoms, 64 k-points, 64-point k-mesh for the field's response in a reduced basis, spin-polarised): 4.5 min on 16 vCPUs (Intel Xeon).", "phonopy, phonon spectrum and thermal properties from given force constants (18 atoms): 4 s on 4 vCPUs (AMD EPYC).", "phonopy, phonon density of states from given force constants (18 atoms): 3 s on 4 vCPUs (AMD EPYC).", "phonopy, phonon dispersion from given force constants (18 atoms): 2 s on 4 vCPUs (AMD EPYC).", "Together these used 30 vCPU-hours."]}}